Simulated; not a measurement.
{"property": "formation energy and charge levels of a defect in a 2D semiconductor or insulator", "host": "monolayer MoTe₂ (2H)", "formula": "MoTe2", "defect": "Nb on a site of Mo beside an adatom of H", "symbol": "Nb_Mo–H_ad", "series": ["Atoms on a site of Mo, beside an adatom of H, in monolayer MoTe₂, with what is put in changing", "Monolayers with Nb on the site of a cation beside H as an adatom, with the host changing"], "method": "Plane-wave PAW DFT in our DFT code, on a free-standing monolayer that repeats only in its plane, with no symmetry and no vibrations. r²SCAN+rVV10 made 112 rough relaxations in a cell of 36 sites at one k-point, from different sites, remade bonds, random moves and net spins, and from the lowest neutral shapes among 120 relaxations in the learned potential PET-MAD and in another. r²SCAN+rVV10 relaxed the lowest few at each charge in the main cell of 108 sites at Γ, and HSE06, which has no dispersion here, relaxed the lowest few of those, and each charge's shape at the next. r²SCAN+rVV10 also tried HSE06's lowest. rev-vdW-DF2 relaxed only r²SCAN+rVV10's lowest, or failing that HSE06's. Each of these three functionals has its own lattice, which is held. Forces were brought under 0.025 eV/Å. The charges from −2 to +2 were tried. The screened hybrid is a single point on HSE06's structure. It is r²SCAN with a share of exact exchange that follows the sheet's calculated screening, from 5% at short range to 100% at long range. Spin–orbit coupling is only in the values that name it, which are single points with any moment along the normal. Each listed charge's lowest state in the main cell was tested by our DFT code's search for lower electronic states. A charged cell is corrected to a lone defect by our own form of the dielectric-slab correction (after Komsa and others, Phys. Rev. X 4, 031044), with r²SCAN+rVV10's static polarisabilities and the far atoms' potentials.", "lab_check_and_known_error": "This kind missed its lab check for levels, sites and ionisation energies, and passed it for the type of doping. The levels were measured by tunnelling in Mo and W dichalcogenides on substrates, while these sheets are free, and are themselves uncertain by 0.1 to 0.35 eV. With spin–orbit shifts added, HSE06's one-electron levels missed 21 measured depths by 0.30 eV on average (14% of the gap, against a mark of 10%), mostly by being shallower, and ordered 87% of clearly different pairs rightly. Its charge transition levels missed 12 by 0.29 eV (15%), the screened hybrid's by 0.27 (14%), and both ordered only 55% rightly. HSE06 had the measured type of doping in 24 of 26 cases, and the site, shape or spin in 10 of 14, some of them measured on thicker crystals, and two hosts' ionisation energies missed by 3% on average. Before doubtful measurements were set aside those were 25 of 29, 10 of 15 and, for three hosts, 6%. No formation energy was checked against a measurement. In r²SCAN+rVV10, and mostly in Mo and W dichalcogenides, a cell about twice as large moved formation energies and levels by 0.02 eV on average (under 1% of the mean energy or gap), though a shallow carrier's can move by 0.2. In that functional VASP repeated 49 formation energies to 0.02 eV on average (0.7% of their mean size), and 99 levels to under 0.01 eV (0.3% of the gap). In 59 cases from across this kind, a search with three times the starts found an HSE06 state that was over 0.1 eV lower (4% of a typical gap) at 10 of 195 charges, by up to 0.85 eV, though at none in a Mo or W dichalcogenide.", "definitions": "A defect counts as named while its guests stay near their sites and no other atom leaves its own by most of a bond. Other defects of the same atoms, such as swaps, weren't searched in full. Charge transition levels are thermodynamic, between the lowest shapes and spins found at each charge, and include the weakly screened energy of charging a sheet in vacuum. Of the band gaps, only the screened hybrid's and G₀W₀'s have that energy too, so a level just beyond another method's edge (a negative depth) can be inside a free sheet's gap. The screened hybrid's depths can be a few tenths of an eV too large, as its gap is mostly wider than G₀W₀'s and lacks spin–orbit coupling. A substrate or a dielectric would narrow the gap, and make donors and acceptors shallower. A carrier spreads over the cell if its mean weight on the outer half of the atoms is over 60% of that on all. A charge that is only such a carrier isn't counted, and a method that doesn't hold a charge has no value for its levels. A defect that is positive at mid-gap acts as a donor, and one that is negative as an acceptor, while a neutral one may still be a deep trap. There two charges are given where a level lies within 0.1 eV, and a neutral defect's spread carrier counts as given up. The screening length is 2π times the in-plane polarisability. One-electron levels are Kohn–Sham eigenvalues above that method's valence band, aligned by the far atoms with no charge correction. They're among the ten bands on either side of the last filled one, less those that spread over the cell. Without spin or spin–orbit coupling each holds two electrons. HSE06's solid reservoirs have r²SCAN+rVV10's cells, which are scaled to its own minimum unless they hold layers, chains or molecules. In a limit that is rich in one of the host's elements, the monolayer sets the other's, and no further compound is considered. A method in which the monolayer is unstable against its elements has no such limits. Heights count from the bent sheet, and nearest atoms are in Å from the defect's middle, with z along the normal. Moments are Hirshfeld's. A small v is a vacancy.", "notes": ["In HSE06 and r²SCAN+rVV10 neutral Nb_Mo–H_ad is metastable, since the same atoms are lower as another defect, which is described at the end. No barrier between them was calculated, and no other neutral value is of that form.", "Nb_Mo–H_ad(-1) has opposed moments in HSE06, which favours them, so it may be a broken-symmetry stand-in for the true spin state. Its largest moment is 0.8 μB there, and 0.4 in r²SCAN+rVV10.", "In HSE06 the level to the charge +2 lies well inside the valence band, and isn't listed.", "In HSE06 the level to the charge -2 lies well inside the conduction band, and isn't listed.", "In the screened hybrid the charge +1 is stable over less than 0.15 eV, which is within the method's error.", "In the screened hybrid the charge -1 isn't listed as stable, since it's the lowest only at Fermi levels where the perfect sheet itself traps carriers, or within 0.05 eV of those."], "host_values": {"lattice_constants_Å": {"HSE06": [3.512], "r²SCAN+rVV10": [3.54], "rev-vdW-DF2": [3.538]}, "bonds_in_HSE06_Å": {"Mo–Te": [2.7]}, "band_gap_eV": {"HSE06": 1.57, "screened hybrid": 1.9, "r²SCAN+rVV10": 1.17, "rev-vdW-DF2": 1.11, "r²SCAN+rVV10 with spin–orbit coupling": 1.04, "G₀W₀ from r²SCAN, on HSE06's structure": 1.67}, "valence_band_from_the_vacuum_eV": {"HSE06": -5.22, "screened hybrid": -5.4, "r²SCAN+rVV10": -5.08, "rev-vdW-DF2": -5.08, "r²SCAN+rVV10 with spin–orbit coupling": -4.95}, "static_screening_length_in_r²SCAN+rVV10_Å": 67.6, "carriers_trapped_by_the_perfect_sheet": {"about": "In the same cells and methods, the sheet with no defect was searched for a pair of holes or of electrons that traps itself, from joined atoms and broken bonds, and in HSE06 for a single carrier, from a few distortions. A positive depth means that they are lower trapped than in the band, and a negative one that the state is metastable. No barrier to trapping was calculated, and none of this was checked against a measurement.", "states": [{"carriers": "an electron", "structure_in_HSE06": "No bond is made or broken. The largest moment is 0.78 μB, on Mo.", "transition": "(0/-1)", "below_the_conduction_band_eV": {"HSE06": -0.06, "screened hybrid": 0.02}}, {"carriers": "two electrons", "structure_in_HSE06": "No bond is made or broken. The largest moment is 0.80 μB, on Mo.", "transition": "(0/-2)", "below_the_conduction_band_eV": {"HSE06": -0.33, "screened hybrid": -0.24}}]}, "formation_energy_eV_per_formula_unit": {"HSE06": -1.0, "r²SCAN+rVV10": -0.66, "rev-vdW-DF2": -0.53}}, "formation_energy_when_neutral_eV": {"caution": "Some of these results are doubtful; see the notes after them.", "from bcc Nb, H₂ gas and bcc Mo": {"HSE06": -0.15, "r²SCAN+rVV10": -0.11, "rev-vdW-DF2": 0.03}, "on the two limits": "They are lower bounds, since a guest's own compounds with the host's elements may form first, which can raise them by several eV.", "Mo-rich, with Nb from bcc Nb and H from H₂ gas": {"HSE06": -0.15, "r²SCAN+rVV10": -0.11, "rev-vdW-DF2": 0.03}, "Te-rich, with Nb from bcc Nb and H from H₂ gas": {"HSE06": -1.15, "r²SCAN+rVV10": -0.77, "rev-vdW-DF2": -0.5}, "notes_on_the_results": {"caution": ["At the charge 0 the same atoms were 0.9 eV lower as another defect, in HSE06, which isn't counted."]}}, "energy_to_part_it_into_its_two_neutral_defects_eV": {"HSE06": 1.21, "r²SCAN+rVV10": 1.14, "rev-vdW-DF2": 1.14}, "charge_with_the_Fermi_level_at_mid_gap": {"HSE06": "0", "screened hybrid": "0", "r²SCAN+rVV10": "0", "rev-vdW-DF2": "0"}, "charges_stable_within_the_gap": {"HSE06": [0], "screened hybrid": [1, 0]}, "charge_transition_levels": [{"transition": "(+1/0)", "caution": "Some of these results are doubtful; see the notes after them.", "from_the_vacuum_eV": {"HSE06": -5.35, "screened hybrid": -5.3}, "above_the_valence_band_eV": {"HSE06": -0.14, "screened hybrid": 0.1}, "below_the_conduction_band_eV": {"HSE06": 1.71, "screened hybrid": 1.8}, "notes_on_the_results": {"caution": ["At the charge +1 the same atoms were 1.0 eV lower as another defect, in r²SCAN+rVV10's rough search, which isn't counted. At the charge 0 the same atoms were 0.9 eV lower as another defect, in HSE06, which isn't counted."]}}, {"transition": "(0/-1)", "caution": "Some of these results are doubtful; see the notes after them.", "from_the_vacuum_eV": {"HSE06": -3.59, "screened hybrid": -3.54, "r²SCAN+rVV10": -3.63, "rev-vdW-DF2": -3.66, "r²SCAN+rVV10 with spin–orbit coupling": -3.61}, "above_the_valence_band_eV": {"HSE06": 1.62, "screened hybrid": 1.86, "r²SCAN+rVV10": 1.45, "rev-vdW-DF2": 1.42, "r²SCAN+rVV10 with spin–orbit coupling": 1.33}, "below_the_conduction_band_eV": {"HSE06": -0.05, "screened hybrid": 0.04, "r²SCAN+rVV10": -0.28, "rev-vdW-DF2": -0.31, "r²SCAN+rVV10 with spin–orbit coupling": -0.3}, "notes_on_the_results": {"caution": ["In HSE06 and the screened hybrid the perfect sheet's own level for trapped electrons is deeper than this one or within 0.2 eV of it, so in this step the defect holds them little better, if at all. At the charge 0 the same atoms were 0.9 eV lower as another defect, in HSE06, which isn't counted. At the charge -1 the same atoms were 1.1 eV lower as another defect, in r²SCAN+rVV10's rough search, which isn't counted."]}}], "agreement_of_the_methods": "HSE06, r²SCAN+rVV10 and rev-vdW-DF2 disagree on the sign of the formation energy from the elements, and span 0.18 eV, or 120% of the largest. HSE06, screened hybrid, r²SCAN+rVV10 and rev-vdW-DF2 agree on its charge at mid-gap. From the vacuum, the 2 functionals' (+1/0) levels span 0.05 eV, or 3% of HSE06's gap. From the vacuum, the 4 functionals' (0/-1) levels span 0.12 eV, or 8% of HSE06's gap.", "states": [{"charge": 1, "method": "HSE06", "net_spin_μB": 1, "structure": "One Nb lies 0.06 Å along the normal from a site of Mo, with 1 H at 1.83 Å, 6 Te at 2.76, 2.78 (×2), 2.81 (×2) and 2.83 Å and 6 Mo at 3.49 (×2), 3.56 (×2) and 3.62 (×2) Å. One H lies 1.88 Å along the normal and 0.19 Å sideways from a site of Mo, with 1 Nb at 1.83 Å. The Nb and the H are 1.83 Å apart.", "largest_moments_μB": ["Mo 0.21", "Mo 0.20", "Mo 0.11", "Mo 0.10", "Mo 0.10", "Nb 0.07", "Mo 0.05"], "Bader_charges_e": ["Nb +1.19", "H -0.24"], "one_electron_levels_in_the_gap_eV": {"HSE06": ["0.26: down, empty, 67% on Mo, 25% on Te, 8% on Nb"]}, "charge_correction_eV": 0.63, "nearest_atoms": ["Nb 0.06 0.04 0.10", "H -0.06 -0.04 1.92", "Te -1.83 -1.05 1.90", "Te 1.99 -1.03 1.85", "Te 0.10 2.24 1.84", "Te 0.09 2.13 -1.74", "Te 1.88 -0.97 -1.74", "Te -1.70 -0.97 -1.77", "Mo -3.43 0.06 0.05", "Mo -1.67 -2.99 0.05", "Mo -1.69 3.14 0.04", "Mo 1.87 -3.02 0.04", "Mo 1.86 3.18 0.03", "Mo 3.68 0.04 0.03", "Te 0.10 -4.02 1.82", "Te -3.44 2.11 1.82"], "next_states_found": [{"higher_by_eV": {"HSE06": 0.09}, "net_spin_μB": 1, "structure": "One Nb lies on a site of Mo, with 6 Te at 2.72, 2.74 and 2.77 (×4) Å and 6 Mo at 3.50 (×2), 3.55, 3.57 and 3.62 (×2) Å. One H lies 0.03 Å beyond the sheet's outer plane of atoms, in line with a site of Mo along the normal, with 1 Mo at 1.73 Å. The Nb and the H are 3.93 Å apart."}, {"higher_by_eV": {"HSE06": 0.27}, "net_spin_μB": 1, "structure": "One Nb lies 0.18 Å sideways from a site of Mo, with 6 Te at 2.73 (×3), 2.74 (×2) and 2.81 Å and 6 Mo at 3.36 (×2), 3.51 (×2) and 3.80 (×2) Å. One H lies 1.45 Å beyond the sheet's outer plane of atoms, in line with a site of Te along the normal, with 1 Te at 1.67 Å. The Nb and the H are 4.00 Å apart."}]}, {"charge": 0, "method": "HSE06", "net_spin_μB": 0, "structure": "One Nb lies 0.06 Å along the normal from a site of Mo, with 1 H at 1.83 Å, 6 Te at 2.77 (×3) and 2.81 (×3) Å and 6 Mo at 3.55 Å. One H lies 1.88 Å along the normal from a site of Mo, with 1 Nb at 1.83 Å. The Nb and the H are 1.83 Å apart.", "Bader_charges_e": ["Nb +1.18", "H -0.24"], "one_electron_levels_in_the_gap_eV": {"HSE06": [], "r²SCAN+rVV10 with spin–orbit coupling": []}, "nearest_atoms": ["Nb -0.01 0.00 0.09", "H 0.01 0.00 1.92", "Te 1.89 -1.09 1.86", "Te -0.01 2.19 1.86", "Te -1.90 -1.09 1.86", "Te -0.01 2.07 -1.75", "Te -1.80 -1.03 -1.75", "Te 1.78 -1.03 -1.75", "Mo 1.77 -3.07 0.04", "Mo -1.78 3.08 0.04", "Mo 3.54 0.00 0.04", "Mo -1.79 -3.07 0.04", "Mo -3.56 0.00 0.04", "Mo 1.76 3.08 0.04", "Te 3.52 2.04 1.82", "Te -0.01 -4.07 1.82", "Te -3.54 2.04 1.82"], "next_states_found": [{"higher_by_eV": {"HSE06": 0.14}, "net_spin_μB": 0, "structure": "One Nb lies on a site of Mo, with 6 Te at 2.73 and 2.76 (×5) Å and 6 Mo at 3.51, 3.53 (×2) and 3.56 (×3) Å. One H lies 0.02 Å beyond the sheet's outer plane of atoms, in line with a site of Mo along the normal, with 1 Mo at 1.73 Å. The Nb and the H are 3.95 Å apart."}]}, {"charge": -1, "method": "HSE06", "net_spin_μB": 1, "structure": "One Nb lies 0.06 Å sideways from a site of Mo, with 6 Te at 2.73, 2.75 (×4) and 2.77 Å and 6 Mo at 3.44, 3.50, 3.52 (×2), 3.55 and 3.57 Å. One H lies 0.02 Å beyond the sheet's outer plane of atoms, in line with a site of Mo along the normal, with 1 Mo at 1.72 Å and 1 Te at 2.00 Å. The Nb and the H are 3.79 Å apart.", "largest_moments_μB": ["Mo 0.75", "Mo 0.49", "Mo -0.32", "Mo -0.11", "Mo 0.10", "Mo 0.08"], "Bader_charges_e": ["Nb +1.18", "H -0.22"], "one_electron_levels_in_the_gap_eV": {"HSE06": ["0.69: up, filled, 68% on Mo, 29% on Te", "0.17: down, filled, 68% on Mo, 28% on Te", "1.49: down, empty, 74% on Mo, 23% on Te"], "r²SCAN+rVV10 with spin–orbit coupling": ["0.81: filled"]}, "charge_correction_eV": 0.63, "nearest_atoms": ["Nb 1.66 0.05 0.05", "H -1.66 -0.05 1.87", "Mo -1.77 0.02 0.15", "Te 0.04 -1.09 1.94", "Te -1.92 2.21 1.82", "Te -3.78 -0.94 1.78", "Te -0.14 -0.99 -1.76", "Te 1.61 2.12 -1.77", "Te 3.42 -0.98 -1.80", "Te 3.48 -0.99 1.85", "Te 1.64 2.14 1.86", "Mo 5.17 0.05 0.01", "Mo 3.41 -3.01 0.02", "Mo -0.12 3.14 0.05", "Mo 3.38 3.13 0.02", "Mo -0.15 -3.01 0.06", "Te -1.91 -4.01 1.84", "Mo -3.67 -3.01 0.05", "Te -3.65 -0.89 -1.64", "Te -1.90 2.06 -1.67"], "next_states_found": [{"higher_by_eV": {"HSE06": 0.07}, "net_spin_μB": 1, "structure": "One Nb lies on a site of Mo, with 6 Te at 2.76 (×5) and 2.81 Å and 6 Mo at 3.53 (×3), 3.55 (×2) and 3.59 Å. One H lies 1.29 Å beyond the sheet's outer plane of atoms, leaning from its nearest atom, with 1 Te at 1.74 Å. The Nb and the H are 3.59 Å apart."}, {"higher_by_eV": {"HSE06": 0.08}, "net_spin_μB": 1, "structure": "One Nb lies on a site of Mo, with 6 Te at 2.75 Å and 6 Mo at 3.53 (×2) and 3.55 (×4) Å. One H lies 1.23 Å beyond the sheet's outer plane of atoms, leaning from its nearest atom, with 1 Te at 1.74 Å. The Nb and the H are 4.00 Å apart."}]}], "lowest_neutral_shapes_of_the_search": [{"method": "r²SCAN+rVV10, roughly, in the small cell", "above_the_lowest_eV": 0.0, "net_spin_μB": 0, "structure": "One Nb lies on a site of Mo, with 1 H at 1.83 Å, 6 Te at 2.78 (×3), 2.81 (×2) and 2.84 Å and 6 Mo at 3.55 (×2) and 3.58 (×4) Å. One H lies 1.86 Å along the normal and 0.15 Å sideways from a site of Mo, with 1 Nb at 1.83 Å. The Nb and the H are 1.83 Å apart."}, {"method": "r²SCAN+rVV10, roughly, in the small cell", "above_the_lowest_eV": 0.13, "net_spin_μB": 0, "structure": "One Nb lies on a site of Mo, with 6 Te at 2.74 and 2.77 (×5) Å and 6 Mo at 3.54 (×2), 3.57 (×3) and 3.58 Å. One H lies 0.01 Å beyond the sheet's outer plane of atoms, in line with a site of Mo along the normal, with 1 Mo at 1.73 Å. The Nb and the H are 4.01 Å apart."}, {"method": "r²SCAN+rVV10, roughly, in the small cell", "above_the_lowest_eV": 0.34, "net_spin_μB": 0, "structure": "One Nb lies 0.15 Å sideways from a site of Mo, with 6 Te at 2.72, 2.75 (×4) and 2.81 Å and 6 Mo at 3.44 (×2), 3.52 (×2) and 3.79 (×2) Å. One H lies 1.46 Å beyond the sheet's outer plane of atoms, in line with a site of Te along the normal, with 1 Te at 1.69 Å. The Nb and the H are 4.05 Å apart."}], "the_same_neutral_atoms_as_another_defect": {"lower_by_eV": {"HSE06": 0.91, "r²SCAN+rVV10": 0.89}, "method": "HSE06", "net_spin_μB": 0, "structure": "One Nb lies on a site of Mo, with 1 H at 2.09 Å, 6 Te at 2.77 Å and 6 Mo at 3.49 (×2) and 3.54 (×4) Å. One H lies in the sheet's middle plane, in a hollow, with 2 Mo at 1.97 Å and 1 Nb at 2.09 Å. The Nb and the H are 2.10 Å apart."}, "run_times": ["r²SCAN+rVV10 single point in our DFT code (36 atoms): 14 s on 4 vCPUs (AMD EPYC).", "r²SCAN+rVV10 rough relaxations of the search, up to eight in turn, in our DFT code, 20 runs (37 atoms): 66 to 2,062 s each on 4 vCPUs (AMD EPYC, Intel Xeon).", "relaxations with a learned potential, and not DFT (37 atoms): 14 s on one shared H100.", "relaxations with the learned potential PET-MAD, and not DFT (37 atoms): 95 s on 16 vCPUs (AMD EPYC).", "r²SCAN+rVV10 single point in our DFT code, 5 runs (108 to 109 atoms): 46 to 213 s each on 16 vCPUs (AMD EPYC, Intel Xeon).", "r²SCAN+rVV10 relaxation in our DFT code, 19 runs (109 atoms): 106 to 515 s each on 16 vCPUs (AMD EPYC, Intel Xeon).", "HSE06 single point in our DFT code (108 atoms): 408 s on 16 vCPUs (AMD EPYC).", "HSE06 relaxation in our DFT code, 12 runs (109 atoms): 13 to 47 s each on one H200.", "HSE06 relaxation in our DFT code, 7 runs (109 atoms): 420 to 2,682 s each on 16 vCPUs (AMD EPYC, Intel Xeon).", "r²SCAN+rVV10 search for a lower electronic state in our DFT code, 4 runs (109 atoms): 448 to 873 s each on 16 vCPUs (AMD EPYC, Intel Xeon).", "HSE06 search for a lower electronic state in our DFT code, 4 runs (109 atoms): 70 to 82 s each on one H200.", "HSE06 search for a lower electronic state in our DFT code, 4 runs (109 atoms): 2,037 to 7,037 s each on 32 vCPUs (AMD EPYC 9755, Intel Xeon).", "screened hybrid single point in our DFT code (108 atoms): 43 s on one H200.", "screened hybrid single point with a search for a lower electronic state in our DFT code (109 atoms): 4,500 s on 32 vCPUs (Intel Xeon).", "rev-vdW-DF2 single point in our DFT code (108 atoms): 52 s on 16 vCPUs (AMD EPYC).", "rev-vdW-DF2 relaxation with a search for a lower electronic state in our DFT code, 5 runs (109 atoms): 82 to 522 s each on 16 vCPUs (AMD EPYC, Intel Xeon).", "screened hybrid single point with a search for a lower electronic state in our DFT code, 2 runs (109 atoms): 73 to 182 s each on one H100.", "screened hybrid single point with a search for a lower electronic state in our DFT code, 2 runs (109 atoms): 59 to 183 s each on one H200.", "r²SCAN+rVV10 spin–orbit single point in our DFT code (108 atoms): 17 s on one H100.", "r²SCAN+rVV10 spin–orbit single point with a search for a lower electronic state in our DFT code, 2 runs (109 atoms): 25 to 67 s each on one H200.", "HSE06 search for a lower electronic state in our DFT code, in which at least one calculation stopped for want of memory (109 atoms): 6,336 s on 32 vCPUs (Intel Xeon).", "HSE06 search for a lower electronic state in our DFT code (109 atoms): 4,325 s on 60 vCPUs (Intel Xeon).", "r²SCAN+rVV10 search for a lower electronic state in our DFT code, in which at least one calculation stopped for want of memory, 2 runs (109 atoms): 603 to 765 s each on 16 vCPUs (Intel Xeon).", "r²SCAN+rVV10 search for a lower electronic state in our DFT code, 2 runs (109 atoms): 30 to 32 s each on one H100.", "r²SCAN+rVV10 spin–orbit single point with a search for a lower electronic state in our DFT code (109 atoms): 26 s on one H100."]}